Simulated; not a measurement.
{"subject": "Diffusion of one F adatom on bare monoclinic HfO₂(-111)", "series": ["Adatoms on bare monoclinic HfO₂(-111), in which the adatom changes", "F adatoms on bare faces of compounds and semiconductors, in which the substrate changes"], "substrate": "The cell has Hf₃₆O₇₂ and one adatom, in 11.87 × 12.09 Å at 114°, and is 24.3 Å high. The slab was cut from the bulk crystal, with 3 trilayers, of which the lowest is held. Its back is bare. Its lattice constants are r²SCAN+rVV10's. The clean slab was relaxed in each semilocal method, also from one random shake, which found nothing lower by over 0.02 eV.", "method": {"r²SCAN+rVV10": "Plane-wave PAW in the DFT code, with a cutoff of 570 eV (the middle of a smooth one), 2 × 2 k-points centred on Γ, Gaussian smearing of 0.01 eV extrapolated to zero, and a dipole correction. Spin is collinear, with a free moment. Each site and saddle is converged to 0.03 eV/Å on DFT's own forces, and each saddle's DFT curvature along its path is negative or nearly zero, unless a doubt says otherwise. Forces had an SCF tolerance of 1e-6 eV an atom, which is looser than the default. Each energy had the default, and the program's search for lower electronic states.", "rev-vdW-DF2": "Converged in the same way in the same cell, with a cutoff of 510 eV. Its points began at r²SCAN+rVV10's, and it had no search of its own for other sites or paths.", "PBEsol": "Converged in the same way in the same cell, with a cutoff of 510 eV. Its points began at r²SCAN+rVV10's, and it had no search of its own for other sites or paths.", "HSE06+D3(BJ)": "Single points on r²SCAN+rVV10's structures, at 510 eV, with the search for lower electronic states. D3 has its published weights, under which its coefficients can jump along a path, so the barriers are HSE06's without it. Only each route's highest saddle was repeated.", "search": "The learned potential PET-MAD-S v1.6.0, corrected to this case's 432 r²SCAN+rVV10 points, proposed the structures. From 31 unlike places it found 7 sites and traced 20 paths between sites. Exchange with the surface's atoms isn't covered. Every energy here is DFT's, but which sites a saddle joins, and the stability of each point in other directions, rest on that corrected potential. Further rounds let routes stop at minima beneath the surface that lie above the lowest site, but DFT converged no lower route, so the sites and routes are the earlier rounds'.", "left_out": "The energies have no zero-point or thermal part, and no spin–orbit coupling. The cell is neutral, and the surface has no defects but those named."}, "known_errors": ["Against 87 measured barriers on flat faces, mostly of metals, r²SCAN+rVV10's median error is 26% (0.08 eV), more often too high than too low, which misses our mark of 20%. Between cases that share an adatom or a substrate and differ by over 0.1 eV, it has the right order in 169 of 186 pairs, with a mean error of 47% of the mean difference. The measurements have errors too, and those of different laboratories sometimes differ severalfold. Only 9 of them aren't on metals (Ge(001), Si(001), TiO2(110), graphene), and there the median error is 31% (0.09 eV), or 26% in PBEsol.", "Against 26 measured adsorption energies of metal atoms, nearly all on metals, r²SCAN+rVV10's median error is 26% (0.53 eV; always guessing the measured median gives 15%), and it binds too strongly in 21. That misses our mark of 10%.", "A harder search from other starts, begun on another potential, was made for 19 random cases of this sort (4 slower ones, on the less symmetric faces above all, had not ended, and may do worse). It changed 1 of 18 barriers by over 0.03 eV (+0.12 eV), and 3 more had a value in only one of the searches. Rearranged structures are only met by chance, and it met one over 0.1 eV below the usual search's lowest in 4 of those cases. In one its lowest site was 0.1 eV (3%) lower.", "Thicker or wider slabs of this sort weren't tried with an adatom."], "meanings": "An adsorption energy is from the clean slab and the free atom, and is negative where the atom binds. A barrier for hopping is the highest saddle on the lowest route that was found from the adatom's lowest site to a copy of it, less that site's energy. A structure counts as rearranged, and not as a site, if an atom of the slab has left its place, or if the adatom lies over 2 Å below where it would touch the slab from above (by covalent radii).", "doubts": ["Some of these results are doubtful; see the notes after them."], "energies_eV": {"barrier for hopping, in any other direction": {"r²SCAN+rVV10": 1.768, "rev-vdW-DF2": 1.649, "HSE06": 1.691}, "adsorption energy": {"r²SCAN+rVV10": -3.22, "rev-vdW-DF2": -3.212, "HSE06+D3(BJ)": -2.854}, "adsorption energy in the rearranged structure": {"r²SCAN+rVV10": -3.478}}, "not_found": ["PBEsol lacks a value where a point relaxed away to another place.", "r²SCAN+rVV10 has no barrier for hopping in the easiest direction, as it didn't converge on a saddle at the top of the path."], "agreement_between_methods": ["The adsorption energy spans 0.366 eV among these 3 methods, or 12% of their mean size.", "They agree on the sign of each energy that more than one of them gives."], "routes_in_r²SCAN+rVV10": {"barrier for hopping, in any other direction": "On the corrected potential the route has 4 moves, of 1.2, 3.0, 0.2 and 4.7 Å, and advances by (-6.3, -3.7) Å. A move of under 0.3 Å is the surface's own rearrangement, such as a dimer's flip."}, "sites_and_saddles_in_r²SCAN+rVV10": {"lowest site": {"nearest_neighbours_A": "1 Hf at 2.04", "height_over_the_clean_slab's_outermost_atom_A": 0.24, "most_displaced_atom_of_the_slab": "O, by 0.49 Å", "adatom's_Bader_charge_e": -0.78, "adatom's_Hirshfeld_moment_muB": 0.0, "cell's_moment_muB": 1.0, "highest_filled_and_lowest_empty_level_at_the_sampled_k_points_from_the_vacuum_eV": {"r²SCAN+rVV10": [-6.96, -5.91], "HSE06+D3(BJ)": [-7.63, -5.3]}, "atoms_around_the_adatom_A": "F 0.00 0.00 0.00; Hf -0.48 -1.21 -1.57; O 1.60 -1.75 -0.92; O 0.78 0.27 -2.45; O -1.73 0.58 -1.85; O 1.47 2.11 -0.76; Hf 2.45 0.20 -1.18; Hf -0.44 2.16 -1.66; O -2.39 -1.73 -1.09; O -1.55 2.93 -0.25; O -0.07 -3.24 -2.13; Hf -3.64 -0.03 -1.46; O -0.89 -1.37 -3.74; O 4.11 -0.67 -0.18"}, "saddle of the hop in another direction": {"energy_over_the_lowest_site_eV": 1.768, "nearest_neighbours_A": "1 Hf at 2.15", "height_over_the_clean_slab's_outermost_atom_A": 0.68, "most_displaced_atom_of_the_slab": "O, by 0.75 Å", "adatom's_Bader_charge_e": -0.79, "adatom's_Hirshfeld_moment_muB": 0.0, "cell's_moment_muB": 1.0, "highest_filled_and_lowest_empty_level_at_the_sampled_k_points_from_the_vacuum_eV": {"r²SCAN+rVV10": [-7.16, -6.11], "HSE06+D3(BJ)": [-7.83, -5.52]}, "adatom's_rough_share_of_the_motion_along_the_path": 0.76, "atoms_around_the_adatom_A": "F 0.00 0.00 0.00; Hf -0.64 -1.46 -1.43; O -2.03 0.32 -1.22; O 0.40 -0.01 -2.37; Hf -0.74 1.77 -1.82; O 0.88 -2.43 -0.67; O 1.29 2.31 -1.66; Hf 2.35 0.59 -2.17; O 0.09 -2.55 -3.11; O 2.84 -1.40 -2.64; O -2.68 -1.49 -2.83"}, "other site 1": {"energy_over_the_lowest_site_eV": 0.29, "nearest_neighbours_A": "1 Hf at 1.91", "height_over_the_clean_slab's_outermost_atom_A": 1.03, "most_displaced_atom_of_the_slab": "Hf, by 0.30 Å", "adatom's_Bader_charge_e": -0.71, "adatom's_Hirshfeld_moment_muB": 0.0, "cell's_moment_muB": 1.0, "highest_filled_and_lowest_empty_level_at_the_sampled_k_points_from_the_vacuum_eV": {"r²SCAN+rVV10": [-7.27, -6.17]}, "atoms_around_the_adatom_A": "F 0.00 0.00 0.00; Hf -0.29 -0.03 -1.88; O -1.52 -1.72 -1.54; O -0.91 2.12 -1.59; O 1.72 0.46 -2.25; O 0.99 -1.97 -1.91; O 1.84 2.97 -1.04; O -2.31 0.41 -2.87; Hf 2.84 -1.30 -2.47; Hf -0.44 -3.48 -2.01; O -0.25 -0.46 -4.12"}, "rearranged structure": {"energy_over_the_lowest_site_eV": -0.259, "nearest_neighbours_A": "1 Hf at 2.13, 1 Hf at 2.17", "height_over_the_clean_slab's_outermost_atom_A": 0.03, "most_displaced_atom_of_the_slab": "O, by 2.80 Å, with its neighbours 1 Hf at 2.07, 1 O at 2.12, 1 Hf at 2.18, 1 Hf at 2.24 Å", "adatom's_Bader_charge_e": -0.78, "adatom's_Hirshfeld_moment_muB": 0.0, "cell's_moment_muB": 1.0, "highest_filled_and_lowest_empty_level_at_the_sampled_k_points_from_the_vacuum_eV": {"r²SCAN+rVV10": [-6.92, -4.8]}, "atoms_around_the_adatom_A": "F 0.00 0.00 0.00; Hf 1.09 -0.89 -1.60; Hf -1.76 0.90 -0.89; O -0.63 0.07 -2.46; O -0.30 2.50 -0.92; O -0.09 -2.50 -1.12; O -2.50 -1.15 -0.77; O 2.04 1.06 -1.98; O 2.87 -0.92 -0.51; O -3.55 0.37 0.27; Hf 1.60 3.05 -1.48; O -2.72 2.82 -0.53; Hf -2.13 -3.13 -1.21; O 1.39 -0.78 -3.75; O 2.20 -2.69 -2.21; O -3.34 0.96 -2.25"}}, "clean_surface": {"band_edges_on_a_Γ_centred_2x2_mesh_from_the_vacuum_eV": {"r²SCAN+rVV10": [-6.84, -2.36], "HSE06+D3(BJ)": [-7.53, -1.91]}, "the_same_at_the_k_points_of_the_adatom's_runs,_which_can_miss_the_edges": {"r²SCAN+rVV10": [-6.84, -2.36], "HSE06+D3(BJ)": [-7.53, -1.91]}}, "free_atom": {"moment_muB": {"r²SCAN+rVV10": 1.0, "rev-vdW-DF2": 1.0, "PBEsol": 1.0, "HSE06+D3(BJ)": 1.0}}, "notes_on_the_results": {"doubts": ["The search in r²SCAN+rVV10 ended with a site or path that DFT hadn't converged and that might change a barrier.", "In r²SCAN+rVV10 the routes are those of an earlier round of the search. The last round's corrected potential lost one of them, or put its site or top at a point that DFT hadn't converged, within 0.1 eV.", "The search met a structure in which the atom has gone beneath the surface, or displaced or reacted with its atoms, and which is 0.26 eV lower in r²SCAN+rVV10. So any barriers are those of a metastable adatom, and the barrier to that structure, which wasn't calculated, may be lower.", "In r²SCAN+rVV10 a path between sites that is lower than the hop leads down into a rearranged structure, on the corrected potential. It wasn't counted as a hop, so the atom may well sink or react before it hops, and no rates are given."]}, "run_times": ["r²SCAN+rVV10 relaxation of a clean slab (108 atoms): 314 s on 16 vCPUs (AMD EPYC).", "search for sites and paths on the learned potential PET-MAD-S v1.6.0 (109 atoms): 1,047 s on 16 vCPUs (AMD EPYC).", "r²SCAN+rVV10 single points that steer the search in the DFT code, 17 runs (109 atoms): 96 to 624 s each on 16 vCPUs (AMD EPYC, Intel Xeon, Intel Xeon 6975P-C).", "search for sites and paths on the learned potential PET-MAD-S v1.6.0, corrected to the DFT points so far, 18 runs (109 atoms): 1,508 to 20,098 s each on 16 vCPUs (AMD EPYC, Intel Xeon).", "r²SCAN+rVV10 points that settle a minimum, and its search for lower states, in the DFT code, 6 runs (109 atoms): 1,027 to 3,580 s each on 16 vCPUs (AMD EPYC, Intel Xeon, Intel Xeon 6975P-C).", "r²SCAN+rVV10 points that settle a saddle, and its search for lower states, in the DFT code, 13 runs (109 atoms): 304 to 8,194 s each on 16 vCPUs (AMD EPYC, Intel Xeon).", "r²SCAN+rVV10 points that settle a minimum, and its search for lower states, in the DFT code, 11 runs (109 atoms): 48 to 157 s each on one H100.", "r²SCAN+rVV10 points that settle a saddle, and its search for lower states, in the DFT code, 20 runs (109 atoms): 51 to 269 s each on one H100.", "r²SCAN+rVV10 single points that steer the search in the DFT code, 11 runs (109 atoms): 13 to 28 s each on one H100.", "r²SCAN+rVV10 single point of a clean slab, with the search for lower states, in the DFT code (108 atoms): 227 s on 16 vCPUs (AMD EPYC).", "r²SCAN+rVV10 states of a free atom in the DFT code (1 atoms): 36 s on 8 vCPUs (AMD EPYC).", "r²SCAN+rVV10 single point of a clean slab, for its band edges, in the DFT code (108 atoms): 9 s on one H200.", "r²SCAN+rVV10 single points for the adatom's vibrations in the DFT code, 2 runs (109 atoms): 38 to 77 s each on one H100.", "rev-vdW-DF2 relaxation of a clean slab, 2 runs (108 atoms): 100 to 185 s each on 16 vCPUs (AMD EPYC, Intel Xeon 6975P-C).", "rev-vdW-DF2 single point of a clean slab, with the search for lower states, in the DFT code (108 atoms): 292 s on 16 vCPUs (Intel Xeon).", "rev-vdW-DF2 states of a free atom in the DFT code (1 atoms): 24 s on 8 vCPUs (AMD EPYC).", "rev-vdW-DF2 points that settle a minimum, and its search for lower states, in the DFT code (109 atoms): 104 s on one H100.", "rev-vdW-DF2 points that settle a saddle, and its search for lower states, in the DFT code (109 atoms): 85 s on one H100.", "PBEsol relaxation of a clean slab, 2 runs (108 atoms): 100 to 491 s each on 16 vCPUs (Intel Xeon, Intel Xeon 6975P-C).", "PBEsol single point of a clean slab, with the search for lower states, in the DFT code (108 atoms): 836 s on 16 vCPUs (Intel Xeon).", "PBEsol states of a free atom in the DFT code (1 atoms): 11 s on 8 vCPUs (AMD EPYC).", "PBEsol points that settle a minimum, and its search for lower states, in the DFT code (109 atoms): 83 s on one H100.", "PBEsol points that settle a saddle, and its search for lower states, in the DFT code (109 atoms): 112 s on one H100.", "HSE06+D3(BJ) single point of a clean slab, with the search for lower states, in the DFT code (108 atoms): 1,748 s on 32 vCPUs (AMD EPYC).", "HSE06+D3(BJ) states of a free atom in the DFT code (1 atoms): 23 s on 8 vCPUs (AMD EPYC).", "HSE06+D3(BJ) single point of a clean slab, for its band edges, in the DFT code (108 atoms): 179 s on 32 vCPUs (AMD EPYC).", "HSE06+D3(BJ) single points, with the search for lower states, in the DFT code (109 atoms): 157 s on one H100."]}